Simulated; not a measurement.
{"formula": "LiZnPO4", "space_group": "Cc", "property": "the electronic and static permittivities, Born charges and optical vibrations at Γ", "method": {"name": "the dielectric response, starting from the crystal as relaxed in r²SCAN+D3", "program": "our DFT code", "run_in": "r²SCAN+D3", "as_run": ["Our DFT code calculated the response to a field and the vibrations at Γ by perturbation theory in r²SCAN+D3, for the relaxed crystal."], "by_quantity": ["birefringence: r²SCAN+D3, of the electrons alone, at long wavelengths; in size", "refractive index: r²SCAN+D3, of the electrons alone, at long wavelengths"], "in_general": "Perturbation theory gives the electronic permittivity and, except in most magnets, the Born charges. Where it can't take the ground state's functional, another stands in. Harmonic vibrations give the ions' part. Against measurements, r²SCAN's electronic permittivity was typically 5% off (HSE06's 2%), at worst 31% high or 66% low, and the top frequency 3%. Across 120 crystals, r²SCAN's static permittivity was typically 4% off below 20, and 21% above. Our DFT code gives the electrons' response and force constants. A repeat uses VASP. Our own scripts take slopes where runs give only forces or Berry phases, impose symmetry and sum rules, find the modes, and apply Gonze and Lee's formulas."}, "notes": ["Our DFT code calculated the response to a field and the vibrations at Γ by perturbation theory in r²SCAN+D3, for the relaxed crystal."], "values": {"electronic_permittivity": 2.59, "static_permittivity": 5.6, "refractive_index": 1.608, "birefringence": 0.012, "lowest_optical_vibration_at_Γ_in_cm⁻¹": 48, "highest_vibration_at_Γ_without_the_longitudinal_shift_in_cm⁻¹": 1136, "highest_vibration_at_Γ_with_the_longitudinal_shift_in_cm⁻¹": 1148}, "structure": {"cell": {"a": 17.161, "b": 9.676, "c": 16.943, "beta": 111.14}, "sites": [["Li", "4a", 0, 0.0361, 0], ["Li", "4a", 0.0271, 0.4343, 0.4984], ["Li", "4a", 0.0366, 0.3223, 0.7477], ["Li", "4a", 0.0681, 0.2088, 0.2488], ["Li", "4a", 0.2465, 0.2894, 0.9988], ["Li", "4a", 0.2806, 0.1885, 0.4985], ["Li", "4a", 0.2871, 0.0731, 0.7483], ["Li", "4a", 0.3174, 0.458, 0.2492], ["Zn", "4a", 0.1207, 0.2103, 0.6234], ["Zn", "4a", 0.1533, 0.3205, 0.1234], ["Zn", "4a", 0.1623, 0.4334, 0.3726], ["Zn", "4a", 0.1882, 0.0375, 0.8723], ["Zn", "4a", 0.3713, 0.0389, 0.1227], ["Zn", "4a", 0.4026, 0.4268, 0.6237], ["Zn", "4a", 0.41, 0.3137, 0.8726], ["Zn", "4a", 0.4412, 0.2105, 0.3727], ["P", "4a", 0.1883, 0.0351, 0.0607], ["P", "4a", 0.2168, 0.4332, 0.5624], ["P", "4a", 0.2211, 0.3156, 0.8096], ["P", "4a", 0.2522, 0.2131, 0.3112], ["P", "4a", 0.4362, 0.2863, 0.0604], ["P", "4a", 0.4683, 0.1837, 0.5624], ["P", "4a", 0.4729, 0.0663, 0.8091], ["P", "4a", 0.5003, 0.4649, 0.3112], ["O", "4a", 0.014, 0.1917, 0.8251], ["O", "4a", 0.0149, 0.2465, 0.6384], ["O", "4a", 0.0443, 0.4114, 0.0786], ["O", "4a", 0.0521, 0.3464, 0.3254], ["O", "4a", 0.0776, 0.0261, 0.2983], ["O", "4a", 0.1113, 0.0277, 0.5731], ["O", "4a", 0.1378, 0.346, 0.5467], ["O", "4a", 0.1462, 0.4137, 0.7918], ["O", "4a", 0.1728, 0.247, 0.2344], ["O", "4a", 0.1736, 0.1912, 0.0448], ["O", "4a", 0.202, 0.4767, 0.9831], ["O", "4a", 0.2054, 0.0301, 0.4856], ["O", "4a", 0.2063, 0.2171, 0.7343], ["O", "4a", 0.2316, 0.2248, 0.8877], ["O", "4a", 0.2341, 0.4691, 0.1386], ["O", "4a", 0.2399, 0.2782, 0.3891], ["O", "4a", 0.2636, 0.0563, 0.3256], ["O", "4a", 0.2663, 0.0063, 0.1403], ["O", "4a", 0.293, 0.3383, 0.5788], ["O", "4a", 0.3006, 0.4024, 0.8263], ["O", "4a", 0.3297, 0.2718, 0.2976], ["O", "4a", 0.3594, 0.2239, 0.0734], ["O", "4a", 0.3892, 0.0961, 0.5455], ["O", "4a", 0.3974, 0.163, 0.7916], ["O", "4a", 0.4213, 0.5034, 0.7337], ["O", "4a", 0.4238, 0.4431, 0.046], ["O", "4a", 0.4502, 0.2238, 0.9828], ["O", "4a", 0.4571, 0.0328, 0.2339], ["O", "4a", 0.456, 0.2775, 0.4853], ["O", "4a", 0.4855, 0.0233, 0.3883], ["O", "4a", 0.4857, 0.4714, 0.8882], ["O", "4a", 0.4841, 0.2789, 0.6396]], "relaxed_in": "r²SCAN+D3", "starting_structure": "a measured one from the Crystallography Open Database"}, "notes_on_the_results": {"notes": ["Electronic permittivity ε∞, with the ions held: 2.59 along b, and from 2.57 to 2.60 in the plane of a and c, with a mean of 2.59. Well below the gap and above the vibrations, the mean gives a refractive index of 1.608, and the birefringence is 0.012.", "Born charges in e, as means over directions, with their range over an element's sites: Li +1.06 to +1.07, Zn +2.09 to +2.12, P +3.31 to +3.33, O −1.65 to −1.59.", "Static permittivity, with the ions free and the cell held: 5.68 along b, and from 5.35 to 5.86 in the plane of a and c, with a mean of 5.63. Of the 3.04 that the ions add to the mean, 0.16 comes from the vibration at 208 cm⁻¹ (kinetic energy 50% O and 38% Zn). The lowest vibration that adds 0.1 or more is at 164 cm⁻¹ (67% O and 21% Zn), and adds 0.13. The polar vibrations' mean frequency, weighted by what each adds and taken over inverse squares, is 234 cm⁻¹. That leaves out those under 79 cm⁻¹, which together add only 0.10.", "Optical vibrations at Γ, without the longitudinal shift, run from 48 to 1136 cm⁻¹, and number 333. The lowest one's kinetic energy is 44% Zn, 35% O and 18% P, and the highest one's 57% O and 43% P. With the field that a long polar wave brings, the highest frequency in any direction is 1148 cm⁻¹."]}, "run_times": {"this_calculation": ["Our DFT code, r²SCAN+D3 DFPT Γ-point phonons, permittivity and Born charges with their ground state (112 atoms, 15 k-points, further k-points of its own for the field's response): 94 min on 16 vCPUs (Intel Xeon)."]}}